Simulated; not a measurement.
{"formula": "NH4(H3PO4)(H2PO4)", "space_group": "P2_1/c", "property": "orbital make-up of the electronic states", "method": {"name": "r²SCAN+rVV10, with Löwdin's projections of the states", "program": "our DFT code", "known_error": "In our tests on 61 crystals, our DFT code and VASP agreed within 0.05 eV on a centre and 1 point on a share nine times in ten, but another choice of orbitals often changes a share by 10 to 60% of itself, and typically moves a centre by 0.1 eV, or by 0.3 for an early metal's d and 0.7 for a metal's p."}, "notes": ["Our DFT code projects the states on free atoms' orbitals, made orthogonal by Löwdin's method, and our own script averages over energy, so counts and shares are approximate.", "A shell's centre is the mean energy of the middle 80% of its filled states, over all its element's atoms, and its marks are the means around their 10% and 90% points. Its count includes its share of the bonds, so a formally empty shell has one too.", "What a shell has below the lowest energy that is counted, as in the 2s bands of N, O and F, is left out, so its count can be short.", "Energies are from the valence-band top, and states are counted down to −12 eV. A shell may have gaps between its marks, so its centre is a mean and needn't be a level. Weight in a distant band can pull a mark far out, and the centre too.", "The shares of the highest filled and the lowest empty state are means over any states that are degenerate with them. Those within 0.3 eV can differ, since a flatter band nearby can outweigh that state.", "The remaining notes are on the crystal's structure and ground state.", "In a crystal of molecules, the gap in r²SCAN+rVV10 was typically 35 to 45% narrower than by G₀W₀ in our tests."], "caution": "Some of these results are doubtful; see the notes after them.", "structure": {"cell": {"a": 10.004, "b": 7.602, "c": 9.542, "beta": 102.96}, "sites": [["N", "4e", 0.235, 0.2469, 0.003], ["H", "4e", 0.0742, 0.5069, 0.6825], ["H", "4e", 0.102, 0.7095, 0.0204], ["H", "4e", 0.1833, 0.2269, 0.0835], ["H", "4e", 0.2003, 0.1411, 0.4478], ["H", "4e", 0.2155, 0.1397, 0.9341], ["H", "4e", 0.2653, 0.5472, 0.2323], ["H", "4e", 0.3377, 0.239, 0.5469], ["H", "4e", 0.4193, 0.6864, 0.4854], ["H", "4e", 0.4269, 0.5244, 0.8337], ["P", "4e", 0.0753, 0.6985, 0.3005], ["P", "4e", 0.4446, 0.6933, 0.1948], ["O", "4e", 0.0722, 0.1273, 0.1961], ["O", "4e", 0.0733, 0.7012, 0.6629], ["O", "4e", 0.1093, 0.6614, 0.9243], ["O", "4e", 0.1739, 0.5443, 0.3225], ["O", "4e", 0.3353, 0.547, 0.1638], ["O", "4e", 0.4116, 0.6523, 0.5844], ["O", "4e", 0.4203, 0.1083, 0.3299], ["O", "4e", 0.4576, 0.7275, 0.8422]], "relaxed_in": "r²SCAN+rVV10", "starting_structure": "a measured one from the Crystallography Open Database"}, "values": {"filled_shells": {"N 2p": {"electrons_per_atom": 4.2, "centre_eV": -6.37, "lower_mark_eV": -6.7, "upper_mark_eV": -4.4}, "H 1s": {"electrons_per_atom": 0.4, "centre_eV": -6.77, "lower_mark_eV": -8.5, "upper_mark_eV": -4.8}, "P 3p": {"electrons_per_atom": 1.1, "centre_eV": -5.1, "lower_mark_eV": -7.5, "upper_mark_eV": -2.3}, "O 2p": {"electrons_per_atom": 5.0, "centre_eV": -2.74, "lower_mark_eV": -7.4, "upper_mark_eV": -0.4}}, "shares_within_0.3_eV_of_the_valence_band_top_percent": {"O 2p": 98, "N 2p": 1, "the rest": 1}, "shares_within_0.3_eV_of_the_conduction_band_bottom_percent": {"H 1s": 47, "O 2p": 3, "the rest": 49}, "shares_of_the_highest_filled_state_percent": {"O 2p": 98, "N 2p": 1, "the rest": 1}, "shares_of_the_lowest_empty_state_percent": {"H 1s": 48, "O 2p": 2, "the rest": 49}}, "ground_state": {"method": "r²SCAN+rVV10", "program": "our DFT code", "energy_above_hull_meV_per_atom": 0, "magnetic_order": "none"}, "notes_on_the_results": {"notes": ["The rest of the states lies in shells that aren't named, such as most elements' outer s, or in no orbital, as between the atoms. At the conduction-band bottom it is so large that the named shells are a poor description."]}, "run_times": {"this_property": ["Our DFT code, r²SCAN+rVV10 single point with density of states (80 atoms, 36 k-points, 288-point k-mesh for the density of states): 3.1 min on 16 vCPUs (Intel Xeon)."]}}